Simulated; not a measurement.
{"formula": "C14H20CuN4O12Zn", "space_group": "P-1", "property": "band gap", "method": {"name": "HSE06, without phonons or spin–orbit coupling", "program": "dft", "known_error": "In our tests on nine magnetic oxides of copper, HSE06's gap was always wider than the measured one, by 1.4 eV on average."}, "notes": ["The least direct gap is taken within one spin.", "HSE06's band edges were sought on its k-mesh, at points where the ground state's bands lie at or near their edges, and where its own levels pointed to a narrower gap. So a place that symmetry doesn't fix is usually taken from those bands, and is only rough.", "Excitations within a partly filled d shell can absorb light far below this gap.", "Coordinates of k are in the reciprocal axes of the conventional cell.", "The remaining notes are on the crystal's structure and ground state.", "r²SCAN binds monovalent Cu in oxides too weakly against divalent Cu and the metal, by about 0.1 eV for each Cu atom in our test against measurement. So it makes Cu₂O unstable against CuO and Cu, though the real one is stable.", "r²SCAN+rVV10 can choose the wrong magnetic order, or give one to a crystal that really has none."], "caution": "The crystal's structure or ground state is in some doubt; see the notes after the results.", "structure": {"cell": {"a": 7.045, "b": 8.315, "c": 9.229, "alpha": 102.93, "beta": 105.85, "gamma": 108.4}, "sites": [["N", "2i", -0.005, 0.7505, 0.9555], ["N", "2i", 0.3148, 0.1204, 0.0401], ["H", "2i", -0.0056, 0.7068, 0.8427], ["H", "2i", 0.1284, 0.7522, 0.0353], ["H", "2i", 0.179, 0.3493, 0.9107], ["H", "2i", 0.2464, 0.5116, 0.099], ["H", "2i", 0.2698, 0.3685, 0.4343], ["H", "2i", 0.3233, 0.5516, 0.4033], ["H", "2i", 0.3333, 0.0908, 0.933], ["H", "2i", 0.4067, 0.0742, 0.1118], ["H", "2i", 0.4235, 0.3481, 0.2401], ["H", "2i", 0.5342, 0.3913, 0.0966], ["Cu", "1a", 0, 0, 0], ["Zn", "1g", 0, 0.5, 0.5], ["C", "2i", 0.1054, 0.8215, 0.4388], ["C", "2i", 0.1515, 0.986, 0.3973], ["C", "2i", 0.2054, 0.3695, 0.0368], ["C", "2i", 0.2575, 0.8635, 0.5987], ["C", "2i", 0.3434, 0.1263, 0.5329], ["C", "2i", 0.3866, 0.3172, 0.112], ["C", "2i", 0.4074, 0.0522, 0.6596], ["O", "2i", 0.0403, 0.3326, 0.6401], ["O", "2i", 0.0504, 0.0098, 0.2772], ["O", "2i", 0.2018, 0.4443, 0.392], ["O", "2i", 0.2505, 0.7497, 0.6682], ["O", "2i", 0.43, 0.2842, 0.5379], ["O", "2i", 0.4454, 0.8664, 0.2065]], "relaxed_in": "r²SCAN+rVV10", "starting_structure": "a measured one from the Crystallography Open Database"}, "values": {"band_gap_eV": 2.62, "gap_type": "indirect", "valence_top_at": "zone-boundary point k = (0.5, 0, 0)", "conduction_bottom_at": "near k = (−0.32, 0.06, 0.41)", "least_direct_gap_eV": 2.67, "least_direct_gap_at": "near k = (0.33, 0, 0)", "sizes_of_the_largest_moments_within_atomic_spheres_μB": {"Cu": 0.7}}, "ground_state": {"method": "r²SCAN+rVV10", "program": "dft", "energy_above_hull_meV_per_atom": 200, "band_gap_eV": 1.29, "magnetic_order": "ferromagnetic", "kind_of_order_is_decided_in_this_method": false}, "notes_on_the_results": {"notes": ["Both edges belong to the minority spin.", "The remaining notes are on the crystal's structure and ground state.", "The magnetic order is undecided, since the lowest states are too close to rank with confidence. The spins lie 7.0 Å or more apart and hardly couple, so they would be paramagnetic at all but the lowest temperatures."]}, "run_times": {"this_property": ["HSE06 single point with band energies (52 atoms, 18 k-points, bands at 7 k-points, spin-polarised): 1.8 min on 16 vCPUs (AMD EPYC)."]}}